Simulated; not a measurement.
{"formula": "CsRbNaI3", "space_group": "P2_1/m", "property": "Bader charges", "method": {"name": "r²SCAN+rVV10, with Bader's analysis of the density", "program": "our DFT code", "known_error": "In our tests on over 100 crystals, our DFT code's and VASP's mean charges of an element differed by 0.01 e in the median, and by about 0.3 e at most, in perchlorates, where our DFT code's match a calculation with all the electrons."}, "notes": ["A Bader charge is not an oxidation state: in a salt it's usually smaller, and in an alloy it also counts how the atoms share the space.", "Our own script averages the atoms' charges, and gives any maximum of the density on a bond between two like atoms of a non-metal or metalloid to those atoms.", "The values leave out spin–orbit coupling.", "The remaining notes are on the crystal's structure and ground state.", "The gap of a halide in r²SCAN+rVV10 is typically 25 to 35% too narrow, by our tests.", "With spin–orbit coupling a gap in r²SCAN+rVV10 is usually too narrow, so it needn't be nearer the real one than the gap without."], "caution": "The crystal's structure or ground state is in some doubt; see the notes after the results.", "structure": {"cell": {"a": 8.835, "b": 5.04, "c": 12.704, "beta": 102.27}, "sites": [["Cs", "2e", 0.3444, 0.25, 0.3223], ["Rb", "2e", 0.7603, 0.25, 0.0554], ["Na", "2e", 0.1251, 0.25, 0.6408], ["I", "2e", -0.0463, 0.25, 0.8299], ["I", "2e", 0.4422, 0.25, 0.8202], ["I", "2e", 0.782, 0.25, 0.4753]], "relaxed_in": "r²SCAN+rVV10", "starting_structure": "a calculated one from the Alexandria database"}, "values": {"mean_charges_e": {"Cs": 0.82, "Rb": 0.82, "Na": 0.86, "I": -0.84}, "mean_basin_volumes_Å3": {"Cs": 41.2, "Rb": 30.2, "Na": 10.9, "I": 60.8}}, "ground_state": {"method": "r²SCAN+rVV10", "program": "our DFT code", "energy_above_hull_meV_per_atom": 33, "magnetic_order": "none"}, "notes_on_the_results": {"notes": ["The basins leave out 4% of the cell, where the density is under 0.001 electrons per bohr³.", "The remaining notes are on the crystal's structure and ground state.", "The crystal's relaxation moved far from the starting structure."]}, "run_times": {"this_property": ["Our DFT code, r²SCAN+rVV10 single point with Bader charges (12 atoms, 80 k-points): 25 s on 16 vCPUs (Intel Xeon)."]}}